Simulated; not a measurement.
{"material": "amorphous C₅₁H₄₉ at 1.513 g/cm³", "nominal_atomic_percent": {"C": 51.0, "H": 49.0}, "how_its_cells_were_made": "Learned potentials (NEPs) cooled 6 melts of about 151 atoms (starting temperature 3700 to 4000 K) at 8.1 to 35 K/ps, at the stated density. Of several coolings of each, the amorphous one of lowest energy was annealed by the learned potential PET-MAD. The amorphous ones were 6 from NEP89. VASP, in r²SCAN+rVV10 without spin, then relaxed each glass's atoms at 0 K. Springs hindered gas molecules from forming while it was hot. The density is an input. So fast a quench leaves far more dangling bonds than a real film has, and the composition may really crystallise or unmix.", "remarks": ["Some of these results are doubtful; see the notes after them."], "cell": "Number 6 of 6. One cell's values scatter about the glass's.", "atoms_in_the_cell": {"C": 77, "H": 74}, "structure": {"method": "A learned potential's quench, last relaxed in r²SCAN+rVV10 by our DFT code.", "cubic_cell_side_angstrom": 10.313, "positions_angstrom": {"C": [[5.95, 8.96, 1.92], [4.07, 0.6, 10.25], [0.8, 5.93, 7.71], [6.2, 2.15, 5.42], [8.25, 5.94, 2.78], [2.0, 8.89, 9.49], [8.68, 4.96, 3.89], [5.07, 1.52, 0.51], [2.82, 0.98, 9.94], [6.39, 10.25, 1.82], [6.56, 8.17, 0.84], [6.39, 2.4, 2.39], [9.52, 8.62, 5.15], [7.43, 1.95, 4.68], [2.54, 8.04, 3.79], [1.92, 2.91, 8.83], [3.32, 9.12, 5.8], [1.71, 0.1, 9.47], [4.85, 2.33, 7.5], [1.69, 10.2, 4.29], [7.62, 10.24, 1.02], [9.38, 6.66, 2.05], [9.84, 5.2, 7.54], [3.91, 6.82, 5.36], [4.39, 9.24, 6.74], [2.4, 2.4, 9.99], [1.2, 0.68, 8.15], [4.85, 6.81, 6.56], [7.5, 1.95, 3.3], [4.86, 8.43, 2.62], [2.12, 2.96, 0.98], [2.06, 3.41, 3.71], [9.82, 7.94, 2.77], [1.84, 7.55, 1.54], [9.48, 5.48, 5.04], [8.66, 0.85, 1.37], [2.47, 10.13, 5.49], [3.45, 5.64, 4.67], [9.89, 7.69, 4.23], [9.21, 4.73, 8.8], [8.67, 1.57, 2.54], [2.84, 7.04, 2.72], [1.24, 1.2, 4.17], [0.88, 8.55, 2.24], [2.65, 8.3, 0.46], [6.12, 2.14, 6.77], [0.39, 10.29, 7.27], [1.71, 9.05, 3.42], [8.57, 1.87, 6.84], [8.22, 8.59, 9.38], [5.59, 3.64, 2.78], [8.6, 1.81, 5.5], [9.18, 5.03, 6.33], [6.55, 8.59, 7.61], [0.25, 6.42, 4.68], [1.49, 2.2, 3.2], [1.58, 2.0, 1.85], [9.34, 9.19, 8.9], [9.84, 9.23, 7.56], [2.63, 3.42, 4.99], [5.25, 8.23, 6.95], [7.61, 9.05, 0.27], [9.48, 8.36, 6.53], [6.09, 5.97, 6.22], [2.86, 5.68, 3.39], [5.96, 4.68, 9.98], [2.36, 4.49, 2.82], [2.34, 4.25, 1.43], [7.36, 7.67, 8.54], [4.37, 1.01, 2.9], [1.49, 2.01, 7.83], [7.32, 1.93, 7.61], [3.41, 4.45, 5.41], [4.14, 6.33, 7.85], [4.26, 7.28, 2.29], [5.55, 1.18, 1.96], [3.28, 7.97, 4.99]], "H": [[4.73, 6.6, 8.72], [1.66, 3.95, 8.75], [7.21, 0.99, 8.2], [7.8, 4.44, 4.27], [6.93, 2.7, 1.48], [9.61, 0.77, 0.85], [4.68, 6.58, 1.58], [5.82, 5.03, 5.73], [9.55, 1.75, 4.99], [6.19, 4.89, 8.94], [6.65, 5.73, 7.11], [6.24, 4.49, 2.93], [5.74, 7.97, 0.14], [6.97, 7.2, 1.13], [3.89, 1.96, 3.06], [7.96, 6.97, 7.97], [4.85, 3.29, 8.03], [4.38, 9.89, 10.08], [9.75, 9.93, 9.55], [9.49, 1.9, 7.41], [1.17, 1.65, 5.14], [0.69, 6.99, 7.41], [1.6, 5.53, 7.08], [0.9, 0.29, 10.19], [7.37, 2.69, 8.4], [3.44, 7.63, 0.12], [3.95, 5.26, 7.9], [1.31, 6.72, 1.08], [2.72, 5.01, 0.75], [3.63, 0.34, 2.47], [3.18, 6.85, 7.94], [8.21, 4.35, 8.64], [0.94, 6.63, 5.48], [9.15, 5.56, 9.52], [6.23, 5.54, 0.27], [7.23, 8.91, 6.81], [9.29, 4.18, 3.4], [7.53, 6.66, 3.19], [6.72, 7.06, 9.16], [2.68, 8.7, 8.66], [4.9, 4.47, 10.08], [1.13, 5.92, 8.75], [7.71, 5.33, 2.04], [4.59, 10.22, 7.15], [6.75, 6.52, 5.55], [4.69, 0.61, 3.86], [3.93, 4.36, 6.34], [0.35, 0.32, 6.25], [1.06, 2.43, 6.93], [3.99, 2.29, 6.85], [9.63, 1.9, 2.88], [4.72, 1.58, 8.28], [6.54, 3.82, 10.31], [9.12, 7.38, 6.79], [4.4, 9.06, 3.36], [2.58, 2.54, 5.6], [0.61, 9.33, 1.52], [10.21, 5.94, 1.96], [0.8, 6.0, 3.84], [9.81, 3.95, 9.3], [5.97, 1.55, 10.2], [1.33, 1.02, 1.48], [9.3, 9.63, 4.79], [4.99, 3.54, 3.67], [5.27, 2.27, 4.89], [8.28, 4.42, 6.39], [4.91, 3.9, 1.98], [3.16, 9.1, 0.99], [9.06, 8.7, 2.59], [1.08, 8.35, 9.26], [4.65, 2.52, 0.53], [6.34, 9.51, 8.18], [2.55, 0.71, 6.09], [9.09, 6.91, 1.03]]}}, "density": {"method": "It's an input.", "g_per_cm3": 1.51}, "pressure": {"method": "The static pressure at that density, in r²SCAN+rVV10 by our DFT code.", "known_error": "It was within 1.5 GPa of VASP's in 19 films. It depends on the quench, and isn't a prediction of a deposited film's stress.", "gpa": 4.5}, "thermal_conductivity": {"method": "Calculated by the harmonic theory of Allen and Feldman, in r²SCAN+rVV10 without spin, by our plane-wave PAW DFT code. That relaxed the cell's atoms again at its volume, to 0.003 eV/Å, and found its force constants by perturbation theory, at 500 eV and the k-point (¼, ¼, ¼). They were interpolated to 4×4×4 wavevectors. The long-ranged forces of the Born charges are left out in this cell, where the filled and empty levels at that k-point, which may be a defect's, lie within 0.5 eV, and the levels there are smeared by 0.05 eV. A mode's diffusivity sums its couplings to the others by the heat flux, and we gave that sum's delta function a Gaussian's standard deviation of 2.4 meV, which is four spacings of the lower half of the modes. The modes have Bose–Einstein statistics, and the structure is frozen at every temperature. Anharmonicity, the long free paths of sound waves, any electrons' heat and a film's interfaces are left out.", "known_error": "It failed its check, and can read far too low. For 17 films of silicon nitride, silicon and carbon at room temperature, it gave a median 0.7 of the measured value, and 0.4 to 1.0 for eight in ten. It told them apart no better than one constant does. Hydrogenated silicon came out at a third of the measured value, and a bulk diamond-like carbon at under a tenth. Three carbon films read 0.8 to 1.5 at room temperature, and 0.4 to 0.9 at 100 K.", "at_300_k_w_per_m_k": 0.612, "along_x_y_and_z_at_300_k_w_per_m_k": [0.525, 0.651, 0.66], "by_temperature_w_per_m_k": {"100 K": 0.287, "150 K": 0.399, "200 K": 0.486, "250 K": 0.555, "300 K": 0.612, "400 K": 0.699, "500 K": 0.76, "600 K": 0.803}}, "notes_on_the_results": {"remarks": ["The cells together hold free molecules, which a real film might lose: 2 C2H6, 5 CH4."]}, "run_times": ["r²SCAN+rVV10 relaxation, perturbation theory and Allen–Feldman sums in our DFT code (151 atoms): 688 s on 16 vCPUs (AMD EPYC)."]}